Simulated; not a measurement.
{"formula": "BaZnO2", "space_group": "Pna2_1", "property": "second-order optical susceptibility", "method": {"name": "r²SCAN perturbation theory to third order, for the electrons at low frequency with the ions held", "program": "The DFT code, with our own scripts for the figures over directions", "known_error": "In our tests on 17 crystals with gaps over 1.5 eV in r²SCAN, a main entry was typically 15% from the one measured with infrared light and at worst 3 times it, in NaNO₂, and small entries were far rougher."}, "notes": ["The response has local fields but no excitons, and keeps r²SCAN's own gap, which is about 2.7 eV on its k-mesh, though a mesh can miss the band edges.", "d is half of χ⁽²⁾, in Voigt's notation with x, y and z along a, b and c. Symmetry, and Kleinman's at low frequency, gives the entries that aren't listed, and all change sign in the inverted crystal.", "A powder's d is Kurtz and Perry's root mean square over orientations, which ignores phase matching. The largest d is a size, without its sign.", "r²SCAN can make the gap of an oxide of Zn far too narrow and the electrons' response too large, as in our tests it made ZnO's d₃₃ three times what Zu et al. (arXiv:2304.14532) measured.", "The remaining notes are on the crystal's structure and ground state.", "The gap in r²SCAN is typically 20 to 30% too narrow, by our tests."], "caution": "The crystal's structure or ground state is in some doubt; see the notes after the results.", "values": {"powder_d_pm_per_V": 4.44, "largest_d_with_pump_and_harmonic_polarised_alike_pm_per_V": 6.63, "light_polarised_for_that_d": "along c", "d_pm_per_V": {"d33": 6.63, "d31": -5.38, "d32": -3.3}, "refractive_indices_for_light_polarised": {"along a": 2.026, "along b": 1.947, "along c": 1.95}, "miller_ratio_pm_per_V": 0.182}, "structure": {"cell": {"a": 6.34, "b": 7.34, "c": 5.863}, "sites": [["Ba", "4a", 0.1419, 0.1114, 0], ["Zn", "4a", 0.0762, 0.633, 0.0057], ["O", "4a", 0.0027, 0.4168, 0.8245], ["O", "4a", 0.1166, 0.1587, 0.4446]], "relaxed_in": "r²SCAN", "starting_structure": "a calculated one from the Alexandria database"}, "ground_state": {"method": "r²SCAN", "program": "dft", "energy_above_hull_meV_per_atom": 79, "magnetic_order": "none"}, "notes_on_the_results": {"notes": ["Miller's ratio is the powder's d over the cube of the mean linear susceptibility. The run bounds its own numerical error at 0.03 pm/V in an entry of d.", "The remaining notes are on the crystal's structure and ground state.", "The crystal lies 79 meV per atom above another structure of this formula, a measured one (COD 1540010) in space group P3_121."]}, "run_times": {"this_property": ["r²SCAN DFPT Raman tensors and χ⁽²⁾ with their ground state (16 atoms, 48 k-points, further k-points of its own for the field's response): 3.6 min on 16 vCPUs (Intel Xeon)."]}}